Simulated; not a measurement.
{"reaction": "Cu(hfac)2(OMe2) → Cu(hfac)2 + Me2O", "what": "Loss of OMe2 from (dimethyl ether)bis(hexafluoroacetylacetonato)copper as a neutral molecule, in the gas", "ligands": {"hfac": "hexafluoroacetylacetonato", "OMe2": "dimethyl ether"}, "about": "Each species is calculated as one uncharged molecule in vacuum, in its lowest form found, whatever its form in a real solid, liquid or vapour. Molecules are chosen to fill series, and some have never been made.", "series": ["Loss of L from Cu(hfac)2L as a neutral molecule, in the gas"], "method": {"program": "The DFT code, in Gaussian basis sets, with all electrons and scalar relativity (X2C).", "structures": "Shapes, conformers and spins were searched with the learned potential OrbMol-v2. The lowest few of each spin were then relaxed in PBE0-D3(BJ), which also gave the harmonic vibrations. That used x2c-TZVPPall on C and H, and the energies' basis on other atoms.", "energies": "Single points on those structures, each with a search for lower electronic states, in x2c-TZVPPall (quadruple zeta from K on) with added diffuse functions, and with no counterpoise correction. Open shells are unrestricted, and so is a singlet where that lowers it. Each species has the spin that is lowest in ωB97M-V, which is the main method. ωB97M(2) is a double hybrid. Its second-order term can fail badly for a partly filled d shell, above all in the first row.", "thermal_terms": "An ideal gas at 1 bar, of rigid rotors with PBE0-D3(BJ)'s unscaled harmonic vibrations. The entropy of modes under about 100 cm⁻¹ is damped by Grimme's formula. Only one conformer counts, so entropies and free energies of floppy molecules are rough. All the methods share these terms, and the spin–orbit shift.", "charges_and_bond_orders": "Intrinsic charges and spin populations come from the DFT code's own form of intrinsic atomic orbitals, and bond orders are Wiberg–Mayer indices in similar orbitals.", "spin_orbit_coupling": "Only degenerate radicals' first-order lowering is counted, from their PBE0 orbitals, or for a free atom from the DFT code's built-in PBE atom."}, "check_against_measurements": "On 25 measured binding enthalpies of neutral ligands (mostly CO on transition metals, and amines and ethers on group 13), ωB97M-V is off by a mean of 13 kJ/mol (12%), and misses the marks that were set beforehand. Its changes between like molecules are 52% off, and 23 of the 27 clear ones have the right sign. The other methods' mean errors are PBE0-D3(BJ) 14% (a miss), r²SCAN-D4 17% (a miss), ωB97M(2) 27% (a miss), CCSD(T) 9.9% on 18. CCSD(T)'s leaves out 2 cases with a free Cu atom or opposed spins, withheld by a rule made after this check showed that such values can be far off.", "check_of_the_search": "Of 139 random reactions that were searched again, with 2.5 times the effort and other random starts, 0 of 263 species and 2 of 32 saddles came out over 4 kJ/mol lower. The largest fall in a barrier was 41 kJ/mol (13%). The reaction enthalpies moved by a mean of 0.1 kJ/mol (0.04%). That leaves out 1 whose repeat hadn't ended.", "products_less_reactants": {"enthalpy_at_298_K_kJ_per_mol": {"ωB97M-V": 56.1, "PBE0-D3(BJ)": 48.2, "r²SCAN-D4": 51.2, "ωB97M(2)": 55.0}, "agreement": "The 4 values agree on its sign. They span 8 kJ/mol, or 14% of ωB97M-V's.", "its_parts_kJ_per_mol": {"ωB97M-V electronic energy": 62.0, "spin–orbit shift": 0.0, "PBE0-D3(BJ) zero-point energy": -3.4, "heating to 298 K": -2.5}, "PBE0-D3(BJ)_entropy_at_298_K_J_per_mol_K": 144, "ωB97M-V_Gibbs_energy_at_1_bar_kJ_per_mol": {"298 K": 13, "500 K": -19, "700 K": -51}, "D3(BJ)_dispersion's_part_of_PBE0's_value_kJ_per_mol": 21.5}, "the_broken_bond_in_PBE0-D3(BJ)": {"ligand": "OMe2", "distances_Å": {"Cu–O": 2.321}, "bond_order": 0.07, "relaxed_force_constant_N_per_m": 31, "ligand's_intrinsic_charge_e": 0.02, "ligand's_Bader_charge_e": 0.04, "electronic_energy_to_part_the_unrelaxed_fragments_kJ_per_mol": 59, "their_relaxation_afterwards_kJ_per_mol": {"the rest": -4, "the ligand": -1}}, "ceilings_on_the_rate": {"method": "A rough ceiling, as no path was searched: the equilibrium constant, times the rate at which the two products would rejoin if every collision of hard spheres 5 Å across did so, and at most kT/h. A barrier to rejoining, a change of spin or the need to line up makes the real rate lower, perhaps by powers of ten. It's the forward rate alone, in the high-pressure limit, so a small molecule at a reactor's pressure can be far slower, and a surface far faster. The rates aren't checked against measurements, and an error of 10 kJ/mol changes one 8-fold at 300 °C. The methods share their entropies, whose error can be tenfold too, and isn't in the spread.", "200 °C": {"log10_of_the_rate_per_s": {"ωB97M-V": 11.4, "PBE0-D3(BJ)": 12.3, "r²SCAN-D4": 12.0, "ωB97M(2)": 11.5}, "spread_across_methods_in_powers_of_ten": 0.9, "in_ωB97M-V": {"set_by": "the products' parting", "ΔH_kJ_per_mol": 53, "log10_of_the_prefactor_of_exp(−ΔH/RT)_per_s": 17.3}}, "300 °C": {"log10_of_the_rate_per_s": {"ωB97M-V": 12.6, "PBE0-D3(BJ)": 13.1, "r²SCAN-D4": 13.0, "ωB97M(2)": 12.7}, "spread_across_methods_in_powers_of_ten": 0.5, "at the cap that kT/h sets": ["PBE0-D3(BJ)"], "in_ωB97M-V": {"set_by": "the products' parting", "ΔH_kJ_per_mol": 51, "log10_of_the_prefactor_of_exp(−ΔH/RT)_per_s": 17.2}}, "400 °C": "In every method it's at the cap that kT/h sets, 10^13.1 per s, so the energies don't limit it."}, "species": [{"species": "Cu(hfac)2(OMe2)", "name": "(dimethyl ether)bis(hexafluoroacetylacetonato)copper", "formula": "C12H8CuF12O5", "spin": "doublet", "⟨S²⟩_in_ωB97M-V": 0.752, "starts_relaxed": {"by the learned potential": 48, "by DFT, until clearly higher": 4}, "in_PBE0-D3(BJ)": {"bonds_to_the_centre": [{"ligand": "hfac", "count": 2, "binds": "by 2 of its 2 possible donor atoms", "distances_Å": {"Cu–O": [1.932, 1.932]}, "sum_of_those_bonds'_orders": 0.53, "ligand's_intrinsic_charge_e": -0.68}, {"ligand": "OMe2", "count": 1, "distances_Å": {"Cu–O": 2.321}, "bond_order": 0.07, "relaxed_force_constant_N_per_m": 31, "ligand's_intrinsic_charge_e": 0.02}], "angles_degrees": {"O–Cu–O": [87, 88, 91, 92, 94, 175]}, "centre's_charge_e": {"intrinsic": 1.32, "Bader": 1.31}, "centre's_intrinsic_spin_population": 0.72, "dipole_moment_D": 2.6, "highest_filled_level_eV": -7.84, "orbital_gap_eV": 4.81, "zero_point_energy_kJ_per_mol": 569.3, "entropy_at_298_K_J_per_mol_K": 834, "strongest_harmonic_infrared_bands_[cm⁻¹,km/mol]": [[1203, 1014], [1239, 1035], [1280, 945], [1596, 429], [1704, 871]], "atoms_Å": "Cu 0.000 0.000 0.000; F 2.670 -3.765 -0.170; C 2.142 -3.375 -1.325; F 1.081 -4.143 -1.581; F 3.042 -3.589 -2.286; C 1.704 -1.903 -1.245; O 0.898 -1.681 -0.315; C 2.210 -1.002 -2.176; C 1.853 0.342 -2.128; C 2.451 1.306 -3.166; F 1.473 1.810 -3.922; F 3.071 2.313 -2.559; F 3.325 0.707 -3.975; O 1.070 0.903 -1.331; H 2.905 -1.342 -2.924; F -1.622 -1.832 3.927; C -2.524 -1.328 3.090; F -3.071 -2.335 2.408; F -3.485 -0.755 3.815; C -1.855 -0.344 2.116; O -0.947 -0.871 1.436; C -2.300 0.972 2.081; C -1.706 1.899 1.232; C -2.213 3.351 1.247; F -3.200 3.539 2.123; F -2.671 3.680 0.038; F -1.222 4.182 1.557; O -0.775 1.715 0.418; H -3.099 1.282 2.732; C -2.109 -1.805 -1.724; O -1.719 -0.471 -1.487; C -1.964 0.381 -2.584; H -1.875 -2.379 -0.829; H -3.184 -1.861 -1.925; H -1.564 -2.227 -2.576; H -1.414 0.045 -3.471; H -3.033 0.408 -2.818; H -1.626 1.377 -2.308"}}, {"species": "Cu(hfac)2", "name": "bis(hexafluoroacetylacetonato)copper", "formula": "C10H2CuF12O4", "spin": "doublet", "⟨S²⟩_in_ωB97M-V": 0.752, "starts_relaxed": {"by the learned potential": 32, "by DFT, until clearly higher": 3}, "in_PBE0-D3(BJ)": {"bonds_to_the_centre": [{"ligand": "hfac", "count": 2, "binds": "by 2 of its 2 possible donor atoms", "distances_Å": {"Cu–O": [1.911, 1.911]}, "sum_of_those_bonds'_orders": 0.57, "ligand's_intrinsic_charge_e": -0.65}], "angles_degrees": {"O–Cu–O": [88, 92, 180]}, "centre's_charge_e": {"intrinsic": 1.3, "Bader": 1.28}, "centre's_intrinsic_spin_population": 0.69, "dipole_moment_D": 0.0, "highest_filled_level_eV": -8.12, "orbital_gap_eV": 4.75, "zero_point_energy_kJ_per_mol": 356.3, "entropy_at_298_K_J_per_mol_K": 715, "strongest_harmonic_infrared_bands_[cm⁻¹,km/mol]": [[1210, 984], [1241, 1064], [1278, 992], [1544, 457], [1695, 914]], "atoms_Å": "Cu 0.000 0.000 0.000; F -4.083 0.691 1.952; C -4.118 0.530 0.632; F -5.036 1.362 0.139; F -4.506 -0.715 0.370; C -2.723 0.782 0.035; O -1.848 0.007 0.487; C -2.563 1.794 -0.903; C -1.314 2.043 -1.458; C -1.168 3.169 -2.495; F -0.293 4.074 -2.063; F -0.723 2.670 -3.646; F -2.323 3.790 -2.732; O -0.235 1.451 -1.221; H -3.410 2.387 -1.202; F 0.293 -4.092 2.025; C 1.162 -3.189 2.472; F 2.317 -3.809 2.710; F 0.708 -2.704 3.625; C 1.311 -2.052 1.448; O 0.232 -1.460 1.210; C 2.563 -1.794 0.903; C 2.726 -0.773 -0.025; C 4.124 -0.511 -0.609; F 5.040 -1.346 -0.119; F 4.507 0.732 -0.328; F 4.098 -0.655 -1.931; O 1.851 0.003 -0.475; H 3.410 -2.388 1.201"}}, {"species": "Me2O", "name": "dimethyl ether", "formula": "C2H6O", "smiles": "COC", "spin": "singlet"}], "run_times": ["search over shapes, conformers and spins, with the learned potential OrbMol-v2, 3 runs (9 to 38 atoms): 13 to 548 s each on 4 vCPUs (AMD EPYC).", "PBE0-D3(BJ) relaxations and vibrations, in the DFT code (38 atoms): 2,125 s on 32 vCPUs (AMD EPYC).", "single points in four functionals, with PBE0's charges and bond orders, in the DFT code (38 atoms): 562 s on 32 vCPUs (AMD EPYC).", "PBE0-D3(BJ) relaxations and vibrations, in the DFT code (29 atoms): 4,206 s on 16 vCPUs (AMD EPYC).", "single points in four functionals, with PBE0's charges and bond orders, in the DFT code (29 atoms): 487 s on 16 vCPUs (AMD EPYC).", "PBE0-D3(BJ) relaxations and vibrations, in the DFT code (9 atoms): 11 s on 4 vCPUs (AMD EPYC).", "single points in four functionals, with PBE0's charges and bond orders, in the DFT code (9 atoms): 22 s on 4 vCPUs (AMD EPYC).", "PBE0-D3(BJ) single points of the two unrelaxed fragments, in the DFT code (29 atoms): 51 s on 16 vCPUs (AMD EPYC)."]}